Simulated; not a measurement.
{"formula": "CuPdO3", "space_group": "Cmmm", "property": "magnetic ground state among collinear orders", "method": {"name": "r²SCAN", "program": "dft", "known_error": "On oxides and halides that come out as metals without a U in our tests, it told rightly whether a magnet has a net moment or is an antiferromagnet in 25 of 44, and gave moments to 32 of 38 that have no magnetic order. Its competing phases and elements may have used any of our builds. Put on one zero, their energies agreed within 0.13 meV per atom in nine of ten, but about one magnetic run in fifty ended in another state."}, "notes": ["The moments are spins alone, and a site's is that within a sphere whose radius is about 0.4 of its atom's shortest bond.", "A label such as Cu1 counts that element's sites, in the structure's order.", "Without a U, r²SCAN can turn an insulating oxide or halide with moments into a metal.", "r²SCAN can give a metal moments that are too large, or that the real one lacks, and can choose the wrong order."], "caution": "Some of these results are doubtful; see the notes after them.", "structure": {"cell": {"a": 7.037, "b": 9.808, "c": 3.065}, "sites": [["Cu", "2a", 0, 0, 0], ["Cu", "2b", 0.5, 0, 0], ["Pd", "4f", 0.25, 0.25, 0.5], ["O", "4j", 0, 0.1405, 0.5], ["O", "8p", 0.1943, 0.3727, 0]], "relaxed_in": "r²SCAN", "starting_structure": "a calculated one from the Alexandria database"}, "values": {"magnetic_order": "antiferromagnetic", "kind_of_order_is_decided_in_this_method": true, "net_moment_μB_per_formula_unit": 0.0, "site_moments_μB": {"Cu1": [0.63, -0.63], "Cu2": [0.46, -0.46], "O2": [0.08, -0.08]}, "list_of_orders": [{"order": "the ground state's order (spins opposed in all of the Cu1–Cu1 pairs at 3.06 Å, none of the Cu1–Cu2 pairs at 3.53 Å and all at 4.90 Å)", "energy_meV_per_magnetic_atom": -21}, {"order": "spins opposed in all of the Cu1–Cu1 pairs at 3.06 Å, none of the Cu1–Cu2 pairs at 3.53 Å and none at 4.90 Å", "energy_meV_per_magnetic_atom": -12.3}, {"order": "spins opposed in all of the Cu1–Cu1 pairs at 3.06 Å, all of the Cu1–Cu2 pairs at 3.53 Å and none at 4.90 Å", "energy_meV_per_magnetic_atom": -7.0}, {"order": "parallel spins", "energy_meV_per_magnetic_atom": 0}]}, "ground_state": {"method": "r²SCAN", "program": "dft", "energy_above_hull_meV_per_atom": 0}, "notes_on_the_results": {"notes": ["By their coarse meshes of k-points, the list's energies can be several meV off.", "In a separate calculation of its elastic constants at 0 K, a strain lowered the structure's energy, so it came out mechanically unstable. These values are for it undistorted.", "Spins are opposed in all of the Cu1–Cu1 pairs at 3.06 Å and in all of the Cu2–Cu2 pairs at 3.06 Å.", "This is the lowest state found from 14 collinear starts. The list's distances and energies, per Cu, are from rougher runs with fewer k-points, on the structure relaxed from parallel spins. With the two compared states relaxed and with the full k-points, this state lies 22 meV per Cu below parallel spins. The list leaves out further states, from −1.6 up."]}}